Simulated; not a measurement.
{"subject": "A step of wet etching: the Si–Si bond of Si(SiH₃)F₂–SiH₃, attacked in water by water, with 3 further water molecules", "context": "The cluster is a free molecule that stands for one site of silicon, with no lattice to hold it. The etchant is met in rinses and every aqueous bath. Clusters and etchants are crossed systematically, so this needn't be a workable etch, and one step's rate isn't a film's etch rate.", "cluster_smiles": "F[Si:1](F)([SiH3])[SiH3:2]", "etchant_smiles": "[OH2:3]", "numbered_atoms": "1 is the centre, 2 leaves it, and 3 or an atom like it attacks. Protons on N, O, S and halogens are free to move, so the names are of the starting forms.", "total_charge": 0, "method": {"search": "A learned potential (OrbMol-v2), with a correction for the solvent that we fitted to DFT, searched at random for the complexes, intermediates and saddles, with protons passing directly or by way of the other molecules. It kept only paths on which the named etchant breaks the named bond, though a water may bind the centre too, and which leave the cluster's other bonds whole. So an attack by another of the molecules, on another bond or on a capping group may be faster. Most of that search ran on a quicker network that we taught to copy the potential, which then refined the lowest. All structures are closed shells, so no path by way of radicals, or of the solid's own electrons and holes, was searched.", "structures_and_vibrations": "B3LYP-D4 in PySCF, in a C-PCM continuum of water with SMD's radii (but at least 2 Å for metals), then converged the lowest candidates, followed each saddle downhill to both its ends by relaxations in short steps, and gave the vibrations, by differences of its forces. Its basis is def2-SVP on H to F, and def2-TZVP on heavier atoms without the main groups' f functions, with diffuse functions on N, chalcogens and halogens. Every structure, vibration and energy here is from DFT or beyond. ", "energies": "Final energies are single points by PySCF, in the def2-TZVPD basis with density fitting, in SMD's continuum of water at 25 °C, with SMD18's radii for Br and I and at least 2 Å for each metal. Elements past Kr have def2's scalar-relativistic core potentials, and there is no other relativity, no spin–orbit coupling and no counterpoise correction. The second continuum is C-PCM, with 1.2 times the van der Waals radii (1.32 Å for H, and at least 2.4 Å for metals) and no surface tensions. The values in a vacuum are on the same structures. There most ions with two or more negative charges don't bind their last electrons, which only the basis holds in. CCSD(T) is a composite estimate of its basis limit in a vacuum, with ωB97M-V's solvation energy added: Hartree–Fock in quadruple zeta, MP2's correlation extrapolated from triple and quadruple zeta (both by PySCF), and Psi4's DLPNO-CCSD(T) less its local MP2 in triple zeta, with its normal cut-offs, but for a tight one on pairs and looser ones on triples. The bases are jun-cc-pV(n+d)Z for H, B to F and Al to Cl, cc-pwCVnZ for the d block, and aug-cc-pwCVnZ less its highest diffuse shell for the heavier p block, with core potentials from Cu on. The d block's outer cores and the heavier p block's d shells are correlated, and other cores are frozen. On 14 small reactions of ours, the local approximation was 0.014 eV (0.6% of their mean size) from canonical CCSD(T) on average, and at most 0.04 eV (3%), and bound every complex a little too weakly.", "charges_and_bond_orders": "Charges, Wiberg's bond orders (both in intrinsic atomic orbitals) and frontier levels are ωB97M-V's in SMD. Atoms are numbered by their lines in that point's own structure, and angles are in degrees.", "free_energies": "A free energy adds to each method's energy the zero-point and thermal terms of a rigid rotor and harmonic oscillator, with Grimme's free-rotor entropy for soft modes, at 1 mol/L. Each state is the lowest arrangement that was found for it, with no symmetry number or entropy of conformers, so values are for one bond. Changes of conformer and of hydrogen bonds, the moves of protons away from an intermediate's centre or within the reactants' and products' complexes, and a metal's uptake of water are all taken to be fast.", "barriers_and_rates": "The barrier is the largest rise in free energy along the path, from the separate reactants, their complex, or any intermediate that is reached before that rise's top. B3LYP-D4, with estimated thermal terms, judges which minima off the path are so reached. But where such a minimum seemed deep enough to raise the barrier, and its way in lay within about 30 kJ/mol of that top, ωB97M-V at 25 °C settles it for all methods. Every method's barrier is along the path that is lowest by ωB97M-V, which needn't be its own lowest. Rates are Eyring's, with no tunnelling or recrossing. The continuum is that of pure water at 25 °C at every temperature, which is a rough stand-in for a hot or concentrated bath, and its own entropy is counted in the energy. Bringing molecules together costs a gas's entropy here, so a barrier from the separate reactants probably grows too fast with temperature, by roughly 15 kJ/mol in 100 K, and these rates give no reliable activation energy."}, "known_errors": "These calculations missed their check against measurements, in every method. On 31 measured rates of molecules in water, ωB97M-V's barriers are 13 kJ/mol (17%) off on average, which is over a hundredfold in rate. It orders 49 of 53 clearly different pairs of molecules' rates rightly, but its differences are about as far off as the measured ones are large. Against 19 etch rates of Si, Ge and their compounds, each taken as one site's barrier, it's 27 kJ/mol (30%) off, and orders only 16 of 21 clear pairs rightly, so it doesn't predict selectivities. Its 22 activation energies are 30 kJ/mol (51%) too low on average. No molecule tested an oxidation, fluoride's attack on Si, or any bond of Si or Ge but Si–O, and nothing tested HfO₂, ZrO₂, a low-k film or any III–V compound but AlN. For Si–Si and Si–H bonds, ωB97M-V's barriers are 4 kJ/mol (5%) off on average against five etch rates of silicon, in baths with no oxidant. In our own tests, three new searches in place of the one, with an earlier and less thorough way of following them up, moved 102 barriers by 4 kJ/mol (6%) on average, 13 of them by over 10, and by at most 26. Converging and vibrating the structures again in a triple-zeta basis on every atom moved 21 smaller cases' barriers by 1.2 kJ/mol (1.4%) on average, and by at most 4. The forces leave out the grid's response. Adding it, on a finer grid, moved 34 structures' free energies by 0.3 kJ/mol on average (0.4% of a typical barrier), and by at most 3.", "separate_reactants": {"about": "The zero of every level is the cluster alone at 1 mol/L, and the etchant together with its waters at 13.8 mol/L, which is pure water's 55.3 shared among such clusters, each in the continuum.", "cluster": {"centre": "Si2", "centre's_charge": 1.17, "centre's_neighbours": [{"atoms": "Si2–Si5", "group": "SiH₃, which leaves", "length_ang": 2.356, "bond_order": 0.94, "charge": 0.35}, {"atoms": "Si2–F1", "group": "F", "length_ang": 1.63, "bond_order": 0.62, "charge": -0.58, "hydrogen_bonds_accepted": 0, "angle_from_the_leaving_atom": 108}, {"atoms": "Si2–F3", "group": "F", "length_ang": 1.63, "bond_order": 0.62, "charge": -0.58, "hydrogen_bonds_accepted": 0, "angle_from_the_leaving_atom": 108}, {"atoms": "Si2–Si4", "group": "SiH₃", "length_ang": 2.356, "bond_order": 0.94, "charge": 0.35, "angle_from_the_leaving_atom": 120}], "highest_filled_eV": -9.652, "lowest_empty_eV": 0.825}, "etchant_with_its_waters": {"molecules": "4 H₂O", "highest_filled_eV": -11.552}}, "mechanism": "associative: the centre takes a new group, and the bond breaks afterwards", "lowest_path_found": [{"point": "the reactants' complex", "molecules": "Si₃H₆F₂ + 4 H₂O", "free_energy_at_25_C_kJ_per_mol": {"ωB97M-V": 17.6, "PBE0-D3(BJ)": 21.3, "r²SCAN-D4": 18.3, "LC-ωPBE-D3(BJ)": 19.7, "CCSD(T)": 23.4, "ωB97M-V in C-PCM": 21.7}, "energy_without_thermal_terms_by_ωB97M-V_kJ_per_mol": -31.0, "centre": "Si2", "centre's_charge": 1.15, "centre's_neighbours": [{"atoms": "Si2–Si5", "group": "SiH₃, which leaves", "length_ang": 2.353, "bond_order": 0.94, "charge": 0.36}, {"atoms": "Si2–F1", "group": "F", "length_ang": 1.631, "bond_order": 0.62, "charge": -0.59, "hydrogen_bonds_accepted": 0, "angle_from_the_leaving_atom": 111}, {"atoms": "Si2–F3", "group": "F", "length_ang": 1.646, "bond_order": 0.59, "charge": -0.6, "hydrogen_bonds_accepted": 0, "angle_from_the_leaving_atom": 105}, {"atoms": "Si2–Si4", "group": "SiH₃", "length_ang": 2.353, "bond_order": 0.94, "charge": 0.35, "angle_from_the_leaving_atom": 122}]}, {"point": "saddle 1", "what": "Between the two ends of its descents, Si2–O7 forms, H20 moves from O9 to O8 and H22 moves from O7 to O9.", "unstable_mode_per_cm": "524i", "that_mode_mostly_changes": ["O9–H20", "O8–H20"], "free_energy_at_25_C_kJ_per_mol": {"ωB97M-V": 49.9, "PBE0-D3(BJ)": 45.3, "r²SCAN-D4": 37.5, "LC-ωPBE-D3(BJ)": 46.0, "CCSD(T)": 66.5, "ωB97M-V in C-PCM": 60.7}, "energy_without_thermal_terms_by_ωB97M-V_kJ_per_mol": 3.4, "centre": "Si2", "centre's_charge": 1.2, "centre's_neighbours": [{"atoms": "Si2–Si5", "group": "SiH₃, which leaves", "length_ang": 2.357, "bond_order": 0.91, "charge": 0.29}, {"atoms": "Si2–F1", "group": "F", "length_ang": 1.759, "bond_order": 0.45, "charge": -0.66, "hydrogen_bonds_accepted": 0, "angle_from_the_leaving_atom": 92}, {"atoms": "Si2–F3", "group": "F", "length_ang": 1.667, "bond_order": 0.57, "charge": -0.61, "hydrogen_bonds_accepted": 0, "angle_from_the_leaving_atom": 116}, {"atoms": "Si2–Si4", "group": "SiH₃", "length_ang": 2.36, "bond_order": 0.91, "charge": 0.3, "angle_from_the_leaving_atom": 124}, {"atoms": "Si2–O7", "group": "OH", "length_ang": 1.834, "bond_order": 0.49, "charge": -0.85, "hydrogen_bonds_accepted": 2, "angle_from_the_leaving_atom": 92}], "other_changing_bonds": [{"atoms": "O7–H22", "length_ang": 1.584, "bond_order": 0.17}, {"atoms": "O8–H20", "length_ang": 1.184, "bond_order": 0.44}, {"atoms": "O9–H20", "length_ang": 1.236, "bond_order": 0.39}]}, {"point": "intermediate 1", "what": "an adduct", "molecules": "Si₃H₇OF₂⁻ + H₃O⁺ + 2 H₂O", "free_energy_at_25_C_kJ_per_mol": {"ωB97M-V": 28.6, "PBE0-D3(BJ)": 27.5, "r²SCAN-D4": 22.9, "LC-ωPBE-D3(BJ)": 26.4, "CCSD(T)": 43.5, "ωB97M-V in C-PCM": 41.8}, "energy_without_thermal_terms_by_ωB97M-V_kJ_per_mol": -25.4, "centre": "Si2", "centre's_charge": 1.18, "centre's_neighbours": [{"atoms": "Si2–Si5", "group": "SiH₃, which leaves", "length_ang": 2.355, "bond_order": 0.92, "charge": 0.32}, {"atoms": "Si2–F1", "group": "F", "length_ang": 1.779, "bond_order": 0.42, "charge": -0.64, "hydrogen_bonds_accepted": 1, "angle_from_the_leaving_atom": 92}, {"atoms": "Si2–F3", "group": "F", "length_ang": 1.77, "bond_order": 0.43, "charge": -0.67, "hydrogen_bonds_accepted": 0, "angle_from_the_leaving_atom": 89}, {"atoms": "Si2–Si4", "group": "SiH₃", "length_ang": 2.357, "bond_order": 0.91, "charge": 0.3, "angle_from_the_leaving_atom": 125}, {"atoms": "Si2–O7", "group": "OH", "length_ang": 1.718, "bond_order": 0.65, "charge": -0.84, "hydrogen_bonds_accepted": 1, "angle_from_the_leaving_atom": 119}]}, {"point": "saddle 2", "what": "Between the two ends of its descents, Si2–Si5 breaks.", "unstable_mode_per_cm": "36i", "that_mode_mostly_changes": ["Si2–Si5"], "free_energy_at_25_C_kJ_per_mol": {"ωB97M-V": 79.3, "PBE0-D3(BJ)": 77.0, "r²SCAN-D4": 71.2, "LC-ωPBE-D3(BJ)": 90.7, "CCSD(T)": 96.7, "ωB97M-V in C-PCM": 94.1}, "energy_without_thermal_terms_by_ωB97M-V_kJ_per_mol": 33.1, "centre": "Si2", "centre's_charge": 1.58, "centre's_neighbours": [{"atoms": "Si2–Si5", "group": "SiH₃, which leaves", "length_ang": 3.372, "bond_order": 0.13, "charge": -0.27}, {"atoms": "Si2–F1", "group": "F", "length_ang": 1.618, "bond_order": 0.62, "charge": -0.58, "hydrogen_bonds_accepted": 0, "angle_from_the_leaving_atom": 74}, {"atoms": "Si2–F3", "group": "F", "length_ang": 1.627, "bond_order": 0.6, "charge": -0.59, "hydrogen_bonds_accepted": 0, "angle_from_the_leaving_atom": 174}, {"atoms": "Si2–Si4", "group": "SiH₃", "length_ang": 2.33, "bond_order": 0.93, "charge": 0.33, "angle_from_the_leaving_atom": 78}, {"atoms": "Si2–O9", "group": "OH", "length_ang": 1.646, "bond_order": 0.74, "charge": -0.87, "hydrogen_bonds_accepted": 1, "angle_from_the_leaving_atom": 80}]}, {"point": "intermediate 2", "what": "an intermediate with the bond broken and a new group on the centre", "molecules": "Si₂H₄OF₂ + SiH₃⁻ + H₃O⁺ + 2 H₂O", "free_energy_at_25_C_kJ_per_mol": {"ωB97M-V": 67.8, "PBE0-D3(BJ)": 62.7, "r²SCAN-D4": 54.0, "LC-ωPBE-D3(BJ)": 77.2, "CCSD(T)": 82.4, "ωB97M-V in C-PCM": 82.1}, "energy_without_thermal_terms_by_ωB97M-V_kJ_per_mol": 29.1, "centre": "Si2", "centre's_charge": 1.62, "centre's_neighbours": [{"atoms": "Si2–Si5", "group": "SiH₃, which leaves", "length_ang": 4.157, "bond_order": 0, "charge": -0.23}, {"atoms": "Si2–F1", "group": "F", "length_ang": 1.616, "bond_order": 0.63, "charge": -0.58, "hydrogen_bonds_accepted": 0, "angle_from_the_leaving_atom": 128}, {"atoms": "Si2–F3", "group": "F", "length_ang": 1.618, "bond_order": 0.62, "charge": -0.58, "hydrogen_bonds_accepted": 0, "angle_from_the_leaving_atom": 126}, {"atoms": "Si2–Si4", "group": "SiH₃", "length_ang": 2.336, "bond_order": 0.92, "charge": 0.32, "angle_from_the_leaving_atom": 71}, {"atoms": "Si2–O9", "group": "OH", "length_ang": 1.621, "bond_order": 0.8, "charge": -0.9, "hydrogen_bonds_accepted": 1, "angle_from_the_leaving_atom": 45}], "imaginary_modes_counted_as_real_per_cm": ["19i"]}, {"point": "saddle 3", "what": "Between the two ends of its descents, H17 moves from O8 to O6, H22 moves from O6 to O9 and H23 moves from O9 to Si5.", "unstable_mode_per_cm": "393i", "that_mode_mostly_changes": ["Si5–H23", "O9–H23"], "free_energy_at_25_C_kJ_per_mol": {"ωB97M-V": 66.3, "PBE0-D3(BJ)": 60.3, "r²SCAN-D4": 48.1, "LC-ωPBE-D3(BJ)": 74.5, "CCSD(T)": 81.1, "ωB97M-V in C-PCM": 77.3}, "energy_without_thermal_terms_by_ωB97M-V_kJ_per_mol": 35.2, "note": "By ωB97M-V, with the thermal terms, it lies under a neighbouring minimum, and so is no barrier from that side.", "centre": "Si2", "centre's_charge": 1.62, "centre's_neighbours": [{"atoms": "Si2–Si5", "group": "SiH₃, which leaves", "length_ang": 4.13, "bond_order": 0, "charge": -0.13}, {"atoms": "Si2–F1", "group": "F", "length_ang": 1.621, "bond_order": 0.62, "charge": -0.59, "hydrogen_bonds_accepted": 0, "angle_from_the_leaving_atom": 130}, {"atoms": "Si2–F3", "group": "F", "length_ang": 1.621, "bond_order": 0.61, "charge": -0.59, "hydrogen_bonds_accepted": 0, "angle_from_the_leaving_atom": 124}, {"atoms": "Si2–Si4", "group": "SiH₃", "length_ang": 2.336, "bond_order": 0.92, "charge": 0.31, "angle_from_the_leaving_atom": 74}, {"atoms": "Si2–O9", "group": "OH", "length_ang": 1.61, "bond_order": 0.84, "charge": -0.93, "hydrogen_bonds_accepted": 1, "angle_from_the_leaving_atom": 42}], "other_changing_bonds": [{"atoms": "Si5–H23", "length_ang": 1.998, "bond_order": 0.39}, {"atoms": "O6–H17", "length_ang": 1.413, "bond_order": 0.26}, {"atoms": "O8–H17", "length_ang": 1.071, "bond_order": 0.57}, {"atoms": "O9–H23", "length_ang": 1.121, "bond_order": 0.5}]}, {"point": "the products' complex", "molecules": "Si₂H₄OF₂ + SiH₄ + 3 H₂O", "free_energy_at_25_C_kJ_per_mol": {"ωB97M-V": -103.8, "PBE0-D3(BJ)": -85.8, "r²SCAN-D4": -99.6, "LC-ωPBE-D3(BJ)": -94.2, "CCSD(T)": -97.5, "ωB97M-V in C-PCM": -103.6}, "energy_without_thermal_terms_by_ωB97M-V_kJ_per_mol": -140.7, "centre": "Si2", "centre's_charge": 1.63, "centre's_neighbours": [{"atoms": "Si2–Si5", "group": "SiH₄, which leaves", "length_ang": 4.096, "bond_order": 0, "charge": 0.57}, {"atoms": "Si2–F1", "group": "F", "length_ang": 1.62, "bond_order": 0.62, "charge": -0.59, "hydrogen_bonds_accepted": 0}, {"atoms": "Si2–F3", "group": "F", "length_ang": 1.618, "bond_order": 0.62, "charge": -0.58, "hydrogen_bonds_accepted": 0}, {"atoms": "Si2–Si4", "group": "SiH₃", "length_ang": 2.333, "bond_order": 0.93, "charge": 0.33}, {"atoms": "Si2–O8", "group": "OH", "length_ang": 1.607, "bond_order": 0.83, "charge": -0.9, "hydrogen_bonds_accepted": 1}]}], "barrier": {"at_25_C_kJ_per_mol": {"ωB97M-V": 79.3, "PBE0-D3(BJ)": 77.0, "r²SCAN-D4": 71.2, "LC-ωPBE-D3(BJ)": 90.7, "CCSD(T)": 96.7, "ωB97M-V in C-PCM": 94.1}, "range_over_the_methods_kJ_per_mol": 25.5, "that_range_as_percent_of_ωB97M-V's_barrier": 32, "by_ωB97M-V_it_runs": "from the separate reactants to saddle 2", "its_parts_by_ωB97M-V_kJ_per_mol": {"energy_in_a_vacuum": 118.3, "the_continuum": -85.1, "zero_point_energy": 0.7, "thermal_enthalpy": -2.1, "minus_T_times_entropy": 47.5}, "the_same_rise_by_the_structures'_B3LYP-D4_kJ_per_mol": 95.8}, "rates": [{"celsius": 25, "barrier_by_ωB97M-V_kJ_per_mol": 79.3, "log10_of_the_rate_per_second_in_pure_water": {"ωB97M-V": -1.1, "PBE0-D3(BJ)": -0.7, "r²SCAN-D4": 0.3, "LC-ωPBE-D3(BJ)": -3.1, "CCSD(T)": -4.2, "ωB97M-V in C-PCM": -3.7}}, {"celsius": 80, "barrier_by_ωB97M-V_kJ_per_mol": 88.6, "log10_of_the_rate_per_second_in_pure_water": {"ωB97M-V": -0.2, "PBE0-D3(BJ)": 0.1, "r²SCAN-D4": 1.0, "LC-ωPBE-D3(BJ)": -1.9, "CCSD(T)": -2.8, "ωB97M-V in C-PCM": -2.4}}, {"celsius": 160, "barrier_by_ωB97M-V_kJ_per_mol": 102.3, "log10_of_the_rate_per_second_in_pure_water": {"ωB97M-V": 0.6, "PBE0-D3(BJ)": 0.9, "r²SCAN-D4": 1.6, "LC-ωPBE-D3(BJ)": -0.7, "CCSD(T)": -1.5, "ωB97M-V in C-PCM": -1.2}}], "another_path": {"mechanism": "associative: the centre takes a new group, and the bond breaks afterwards", "points": ["the reactants' complex", "saddle 1", "intermediate 1", {"point": "saddle 4", "what": "Between the two ends of its descents, Si2–Si5 breaks, H20 moves from O7 to O8 and H21 moves from O8 to Si5.", "unstable_mode_per_cm": "94i", "that_mode_mostly_changes": ["Si5–H21", "Si2–Si5"], "free_energy_at_25_C_kJ_per_mol": {"ωB97M-V": 81.4, "PBE0-D3(BJ)": 80.6, "r²SCAN-D4": 76.9, "LC-ωPBE-D3(BJ)": 96.9, "CCSD(T)": 95.5, "ωB97M-V in C-PCM": 96.1}, "energy_without_thermal_terms_by_ωB97M-V_kJ_per_mol": 33.5, "centre": "Si2", "centre's_charge": 1.56, "centre's_neighbours": [{"atoms": "Si2–Si5", "group": "SiH₃, which leaves", "length_ang": 3.369, "bond_order": 0.15, "charge": -0.24}, {"atoms": "Si2–F1", "group": "F", "length_ang": 1.627, "bond_order": 0.61, "charge": -0.59, "hydrogen_bonds_accepted": 0, "angle_from_the_leaving_atom": 175}, {"atoms": "Si2–F3", "group": "F", "length_ang": 1.626, "bond_order": 0.61, "charge": -0.57, "hydrogen_bonds_accepted": 1, "angle_from_the_leaving_atom": 81}, {"atoms": "Si2–Si4", "group": "SiH₃", "length_ang": 2.325, "bond_order": 0.94, "charge": 0.34, "angle_from_the_leaving_atom": 75}, {"atoms": "Si2–O8", "group": "OH", "length_ang": 1.654, "bond_order": 0.73, "charge": -0.87, "hydrogen_bonds_accepted": 1, "angle_from_the_leaving_atom": 74}], "other_changing_bonds": [{"atoms": "Si5–H21", "length_ang": 2.515, "bond_order": 0.08}]}, "the products' complex"], "barrier_at_25_C_kJ_per_mol": {"ωB97M-V": 81.4, "PBE0-D3(BJ)": 80.6, "r²SCAN-D4": 76.9, "LC-ωPBE-D3(BJ)": 96.9, "CCSD(T)": 95.5, "ωB97M-V in C-PCM": 96.1}}, "other_minima": [{"point": "intermediate 3", "what": "an adduct", "molecules": "Si₃H₈OF₂ + 3 H₂O", "free_energy_at_25_C_kJ_per_mol": {"ωB97M-V": 22.5, "PBE0-D3(BJ)": 26.3, "r²SCAN-D4": 22.9, "LC-ωPBE-D3(BJ)": 23.4, "CCSD(T)": 31.0, "ωB97M-V in C-PCM": 25.2}, "energy_without_thermal_terms_by_ωB97M-V_kJ_per_mol": -25.4, "centre": "Si2", "centre's_charge": 1.15, "centre's_neighbours": [{"atoms": "Si2–Si5", "group": "SiH₃, which leaves", "length_ang": 2.352, "bond_order": 0.93, "charge": 0.33}, {"atoms": "Si2–F1", "group": "F", "length_ang": 1.651, "bond_order": 0.59, "charge": -0.6, "hydrogen_bonds_accepted": 0, "angle_from_the_leaving_atom": 117}, {"atoms": "Si2–F3", "group": "F", "length_ang": 1.715, "bond_order": 0.49, "charge": -0.64, "hydrogen_bonds_accepted": 0, "angle_from_the_leaving_atom": 92}, {"atoms": "Si2–Si4", "group": "SiH₃", "length_ang": 2.352, "bond_order": 0.93, "charge": 0.33, "angle_from_the_leaving_atom": 126}, {"atoms": "Si2–O7", "group": "OH₂", "length_ang": 2.029, "bond_order": 0.34, "charge": -0.73, "hydrogen_bonds_accepted": 0, "angle_from_the_leaving_atom": 89}]}], "net_reaction": {"about": "That bond's reaction with the neutral reagent, between separate molecules in the continuum with no explicit water, each at 1 mol/L but for water, which is pure. Against eight measured equilibria, ωB97M-V's net reactions are 28 kJ/mol (109%) too favourable for the four in which HF replaces a borate's OH, and 6 (47%) off on average for the rest.", "smiles": "F[Si](F)([SiH3])[SiH3] + O >> O[Si](F)(F)[SiH3] + [SiH4]", "free_energy_at_25_C_kJ_per_mol": {"ωB97M-V": -133.8, "PBE0-D3(BJ)": -112.8, "r²SCAN-D4": -127.5, "LC-ωPBE-D3(BJ)": -120.1, "CCSD(T)": -129.5, "ωB97M-V in C-PCM": -138.4}, "energy_without_thermal_terms_by_ωB97M-V_kJ_per_mol": -118.2}, "other_saddles_or_held_points": {"about": "These are the structures' own B3LYP-D4 energies, with no thermal terms, above the reactants' complex. None is on the paths above.", "list": [{"between": ["the reactants' complex", "intermediate 3"], "is_a_saddle": true, "energy_kJ_per_mol": 8.5, "changing_bonds_ang": ["Si–O 2.39"]}, {"between": ["intermediate 3", "intermediate 2"], "is_a_saddle": true, "energy_kJ_per_mol": 87.4, "changing_bonds_ang": ["Si–Si 3.21", "O–H 1.02", "O–H 1.55"]}]}, "starts_in_the_search": 8200, "series": ["Si–SiH₃, with F or SiH₃ on the centre, in which what changes is the number of SiH₃ groups on the centre", "Si(SiH₃)–SiH₃, with H or F on the centre, in which what changes is the number of F groups on the centre", "Si(SiH₃)–SiH₃, with OH or F on the centre, in which what changes is the number of F groups on the centre", "MF₂ with two M′H₃ groups, one of which leaves, in which what changes is the elements M and M′", "Si(SiH₃)F₂–SiH₃ with each etchant"], "structures_ang": {"the separate cluster": ["F 0.910 0.989 1.767", "Si 0.670 0.075 0.439", "F 2.112 -0.649 0.212", "Si 0.292 1.518 -1.384", "Si -0.909 -1.588 0.980", "H 1.452 2.432 -1.536", "H -0.944 2.298 -1.127", "H 0.124 0.700 -2.611", "H -2.196 -0.929 1.316", "H -0.420 -2.374 2.141", "H -1.090 -2.474 -0.197"], "the reactants' complex": ["F 1.181 -1.028 -0.739", "Si 1.489 0.522 -1.142", "F 2.845 0.316 -2.052", "Si -0.138 1.340 -2.632", "Si 2.182 1.764 0.732", "O -0.714 0.679 0.406", "O -2.374 -1.263 -0.462", "O -1.151 -3.054 1.211", "O -0.152 -0.912 2.611", "H 0.471 1.586 -3.967", "H -0.684 2.619 -2.113", "H -1.237 0.353 -2.779", "H 3.562 2.275 0.520", "H 2.169 0.904 1.943", "H 1.269 2.916 0.933", "H -1.385 0.031 0.057", "H -1.195 1.507 0.554", "H -1.987 -1.996 0.080", "H -2.149 -1.476 -1.381", "H -1.751 -3.558 1.781", "H -0.757 -2.360 1.796", "H -0.300 -0.254 1.890", "H 0.806 -0.911 2.755"], "saddle 1": ["F 3.421 0.696 0.354", "Si 1.671 0.833 0.238", "F 1.703 1.876 1.538", "Si 1.596 -1.498 0.601", "Si 1.804 1.820 -1.898", "O -1.589 -0.278 2.207", "O -0.161 0.931 0.231", "O -2.878 -1.595 0.395", "O -1.608 -0.525 -1.359", "H 2.465 -2.198 -0.388", "H 2.148 -1.819 1.950", "H 0.250 -2.128 0.520", "H 1.499 0.792 -2.937", "H 0.790 2.901 -2.074", "H 3.135 2.395 -2.240", "H -2.447 -1.143 1.203", "H -2.110 0.377 2.696", "H -1.040 0.241 1.560", "H -0.507 1.838 0.192", "H -2.296 -1.112 -0.516", "H -2.662 -2.542 0.448", "H -1.015 0.094 -0.807", "H -2.169 0.041 -1.914"], "intermediate 1": ["F -0.666 -0.801 1.437", "Si 0.349 0.637 1.178", "F 1.299 2.101 0.888", "Si 1.967 -0.605 -0.003", "Si 0.440 1.101 3.485", "O -0.145 0.012 -3.597", "O -0.939 1.294 0.250", "O -1.886 -0.092 -1.689", "O -1.737 -2.338 -0.474", "H 2.052 -0.117 -1.413", "H 1.708 -2.072 -0.069", "H 3.326 -0.426 0.584", "H -0.084 2.471 3.765", "H -0.321 0.153 4.347", "H 1.853 1.084 3.961", "H 0.747 0.067 -3.216", "H -0.233 0.807 -4.147", "H -1.537 0.502 -0.927", "H -0.751 2.195 -0.057", "H -1.205 -0.039 -2.448", "H -1.858 -1.048 -1.309", "H -1.089 -2.955 -0.851", "H -1.291 -1.931 0.305"], "saddle 2": ["F -1.008 -1.005 -2.884", "Si -0.517 0.134 -1.846", "F -0.290 1.398 -2.845", "Si -2.153 0.756 -0.309", "Si -0.906 -2.680 -0.028", "O 2.538 1.899 -0.315", "O 0.651 -0.615 2.160", "O 1.216 1.803 1.817", "O 1.041 -0.146 -1.395", "H -2.705 2.086 -0.698", "H -1.545 0.876 1.035", "H -3.255 -0.232 -0.312", "H -0.107 -3.683 -0.846", "H -1.079 -3.512 1.234", "H -2.271 -2.919 -0.643", "H 2.429 2.723 -0.817", "H 1.760 1.903 0.922", "H 1.457 -1.139 2.302", "H 0.181 -1.060 1.401", "H 0.385 2.302 1.722", "H 0.966 0.784 1.938", "H 2.090 1.199 -0.845", "H 1.121 -0.872 -0.747"], "intermediate 2": ["F -1.757 -0.049 -3.065", "Si -1.334 0.099 -1.513", "F -1.550 1.680 -1.245", "Si -2.718 -1.167 -0.121", "Si 1.010 -2.463 0.773", "O 2.039 1.847 -1.413", "O 0.333 0.672 1.977", "O 1.189 2.709 0.776", "O 0.253 -0.220 -1.407", "H -4.134 -0.915 -0.489", "H -2.476 -0.748 1.281", "H -2.392 -2.602 -0.295", "H 2.418 -2.743 1.264", "H 0.230 -2.969 1.974", "H 0.830 -3.659 -0.143", "H 1.853 2.447 -2.154", "H 1.574 2.394 -0.159", "H -0.632 0.681 2.086", "H 0.528 -0.157 1.467", "H 0.826 1.863 1.280", "H 1.920 3.082 1.299", "H 1.441 1.070 -1.541", "H 0.549 -0.851 -0.633"], "saddle 3": ["F -1.058 1.560 -3.035", "Si -0.956 1.085 -1.489", "F -0.576 2.472 -0.740", "Si -3.031 0.303 -0.754", "Si -0.238 -2.650 0.120", "O 2.780 0.855 -0.812", "O 0.066 0.353 1.925", "O 2.336 1.418 1.563", "O 0.269 0.051 -1.347", "H -4.046 1.375 -0.911", "H -2.926 -0.090 0.671", "H -3.413 -0.872 -1.575", "H 0.804 -3.693 -0.221", "H -0.421 -2.933 1.598", "H -1.485 -3.308 -0.428", "H 2.996 1.637 -1.345", "H 2.579 1.199 0.543", "H -0.102 0.053 2.833", "H 0.013 -0.458 1.371", "H 1.417 0.969 1.760", "H 3.003 1.000 2.136", "H 1.878 0.559 -1.113", "H 0.109 -0.885 -0.749"], "the products' complex": ["F -1.370 -2.812 -1.651", "Si -1.471 -1.273 -1.157", "F -1.837 -0.495 -2.527", "Si -3.157 -1.045 0.439", "Si -0.485 2.375 0.424", "O 3.480 0.120 0.473", "O 2.099 -0.083 -1.854", "O -0.040 -0.779 -0.617", "O 1.301 -0.904 1.820", "H -3.517 0.388 0.557", "H -4.339 -1.833 0.011", "H -2.649 -1.552 1.737", "H 0.951 2.211 0.099", "H -0.728 3.769 0.874", "H -1.311 2.107 -0.778", "H 2.743 -0.193 1.053", "H 3.634 1.041 0.734", "H 0.776 -0.533 -1.180", "H 2.491 -0.791 -2.388", "H 2.696 0.019 -1.066", "H -0.868 1.443 1.511", "H 0.709 -0.886 1.036", "H 0.893 -0.292 2.452"], "saddle 4": ["F -0.285 -1.832 -2.576", "Si -0.734 -0.704 -1.494", "F -0.899 -1.632 -0.169", "Si -2.715 0.283 -2.205", "Si -1.352 1.710 0.774", "O 1.473 -2.723 1.191", "O 2.562 -0.579 0.328", "O 0.652 0.193 -1.396", "O 2.137 1.147 2.150", "H -2.396 1.643 -2.700", "H -3.320 -0.506 -3.316", "H -3.677 0.341 -1.081", "H -2.115 3.023 0.708", "H -0.368 2.125 1.876", "H -2.309 0.942 1.670", "H 0.571 -2.662 0.828", "H 1.843 -3.541 0.821", "H 2.183 -1.470 0.685", "H 2.419 0.132 1.069", "H 1.953 -0.314 -0.419", "H 0.413 0.997 -0.870", "H 2.729 1.915 2.098", "H 1.234 1.510 2.027"], "intermediate 3": ["F 1.360 0.179 -1.298", "Si 0.841 1.417 -0.337", "F 1.974 2.510 -1.018", "Si 1.821 1.575 1.795", "Si -0.971 2.702 -1.112", "O -0.546 -3.272 -1.105", "O -0.487 0.077 0.412", "O -2.005 -0.995 -1.458", "O 0.668 -2.234 1.210", "H 1.609 2.955 2.313", "H 1.280 0.619 2.796", "H 3.290 1.358 1.685", "H -2.311 2.170 -0.752", "H -0.852 4.075 -0.551", "H -0.895 2.816 -2.595", "H -0.103 -3.026 -0.263", "H -1.009 -4.102 -0.916", "H -1.136 -0.276 -0.273", "H -0.062 -0.739 0.790", "H -1.590 -1.893 -1.396", "H -2.936 -1.121 -1.218", "H 1.639 -2.209 1.211", "H 0.422 -2.586 2.081"]}, "run_times": ["search by a learned potential (OrbMol-v2) plus a model of solvation, 3 runs (11 to 23 atoms): 17 to 1,624 s each on 16 vCPUs (AMD EPYC).", "convergence of saddles, with the descents to their ends, by B3LYP-D4 in C-PCM water, in PySCF, 7 runs (23 atoms): 289 to 1,016 s each on 8 vCPUs (AMD EPYC, Intel Xeon).", "relaxation of the lowest candidates by B3LYP-D4 in C-PCM water, in PySCF, 6 runs (23 atoms): 39 to 388 s each on 8 vCPUs (AMD EPYC).", "vibrations by B3LYP-D4 in C-PCM water, in PySCF, 9 runs (23 atoms): 403 to 624 s each on 16 vCPUs (AMD EPYC, Intel Xeon).", "relaxation of the lowest candidates by B3LYP-D4 in C-PCM water, in PySCF, 5 runs (3 to 12 atoms): 15 to 133 s each on 4 vCPUs (AMD EPYC).", "vibrations by B3LYP-D4 in C-PCM water, in PySCF, 5 runs (3 to 12 atoms): 7 to 235 s each on 4 vCPUs (AMD EPYC, Intel Xeon).", "search by a learned potential (OrbMol-v2) plus a model of solvation, 3 runs (3 to 9 atoms): 10 to 184 s each on 4 vCPUs (AMD EPYC).", "def2-TZVPD single points in PySCF, in four functionals in SMD water, and in ωB97M-V also in C-PCM and a vacuum, 14 runs (3 to 23 atoms): 18 to 646 s each on 4 vCPUs (AMD EPYC)."]}